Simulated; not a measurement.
{"material": "LaS on ZnO(0001)", "family": "contacts to zinc oxide and gallium oxide", "design": {"semiconductor": "ZnO", "face": "(0001)", "contact": "LaS"}, "name": "LaS on ZnO(0001)", "semiconductor": "ZnO", "semiconductor_face": "(0001)", "contact": "LaS", "contact_structure": "relaxed from COD 1539531", "contact_space_group": "Fm-3m", "spin": "none, so any magnetic order is left out", "terminating_element": null, "segregated_element": null, "method": "Periodic cells of alternating semiconductor and contact, each with two interfaces and its own orientation of the contact, which takes the strain. The learned potential PET-MAD chose each cell's endings and arrangement. Our DFT code then relaxed all but the semiconductor's middle in r²SCAN (PAW, 480 eV). A barrier joins r²SCAN's Fermi level to the bulk's HSE06 band edges through the electrostatic potential in that middle, with spin–orbit coupling in the valence edge. It is the named face's, and the interface energy is the mean of that face's and the opposite one's. The interface energy is against the bulk semiconductor and the strained contact, whose strain energy is the learned potential's, at the chemical potentials given, which are in the middle of any range that is left free, and against the pure element for any added atoms. That with no reservoir has each cell at the potentials that favour it least, of those that the two crystals allow. A relaxation has settled once its forces are under 0.12 eV/Å and the next step promises under 0.03 eV, or once they are under 0.35 eV/Å and two steps have gained under 0.03 eV.", "check_against_measurements": {"summary": "This method failed its comparison with measurements on such contacts. Against published electron barriers of 28 contacts on ZnO and β-Ga₂O₃, it was 0.57 eV off (root mean square), and 0.28 eV too low on average. The difference between two contacts was 0.75 eV off, which is worse than the 0.25 eV of predicting none, as it makes barriers vary with the metal far more than measured ones do. Compounds and interface energies are unchecked. That comparison came before the search was made to favour stoichiometric faces, and a rerun of most of its cases was still worse than predicting none. The calculated gaps of ZnO and β-Ga₂O₃ are only 2.50 and 4.19 eV, against a measured 3.35 (as quoted in Allen's thesis, University of Canterbury, 2008) and 4.88 (as quoted by Mock et al., Physical Review B 96, 245205, 2017), so hole barriers are probably too low. So these values are this method's, and aren't known to be a real contact's.", "properties": {}}, "notes": ["on this polar face the barrier is rough, as the potential's slope in the semiconductor's middle is followed in a straight line to the face", "every interface is clean and at 0 K; the search lets the outer 3 to 4 Å of each crystal mix, which for a reactive metal can take up most or all of the contact, as that may be only 11 Å thick", "the search is short and can miss the lowest arrangement, and the barriers have no image lowering or band bending", "the k-mesh is shifted to leave out the zone's centre, so states at a band's very edge aren't sampled; a negative barrier means that the Fermi level lies in the band, and its size is rough", "VASP supplied the band edges' small steps from the k-mesh to the true extrema, and the spin–orbit shift", "in choosing the cells, any more or less O than a stoichiometric face has was priced at whichever end of the semiconductor's range of chemical potentials favours it least", "the search could add or remove outer atoms, so the element that meets the contact needn't be the one that usually ends this face"], "caution": "Some of these results are doubtful; see the notes after them.", "electron_barrier_eV": 0.44, "hole_barrier_eV": 2.06, "hse06_band_gap_eV": 2.5, "interface_energy_J_per_m2": -1.56, "interface_energy_with_no_reservoir_J_per_m2": -0.33, "values_are": "means over the cells", "cells_without_a_result": 0, "barrier_standard_error_eV": 0.27, "barrier_standard_error_is": "from the 0.27 eV by which such a contact's cells usually scatter", "chemical_potentials_against_the_elements_eV": {"Zn": -1.64, "O": -1.64, "La": -2.44, "S": -2.44}, "cells": [{"contact_face": "(111)", "contact_strains_percent": [2.9, 2.9], "area_angstrom2": 63.6, "formula": "La16O62S16Zn56", "electron_barrier_eV": 0.44, "hole_barrier_eV": 2.06, "interface_energy_J_per_m2": -1.56, "rough_electron_barrier_at_the_opposite_face_eV": -0.17, "depth_of_the_deepest_atom_whose_bonding_differs_from_the_bulks_angstrom": 5.2, "k_mesh": [4, 4, 1], "largest_force_eV_per_angstrom": 0.027, "relaxation_settled": true, "thickest_mixed_layer_angstrom": 2.9, "contact_atoms": 32, "contact_atoms_over_3.6_angstrom_from_the_semiconductors": 12, "structure_from_the_learned_potential": {"lattice_angstrom": [[-1.619, 8.415, 0.0], [-6.478, -5.61, 0.0], [2.341, 0.356, 35.867]], "species": ["S", "S", "S", "S", "S", "S", "S", "O", "O", "O", "La", "La", "La", "La", "S", "O", "O", "O", "O", "O", "Zn", "Zn", "Zn", "Zn", "Zn", "Zn", "Zn", "O", "O", "O", "O", "O", "O", "O", "Zn", "Zn", "Zn", "Zn", "Zn", "Zn", "Zn", "O", "O", "O", "O", "O", "O", "O", "Zn", "Zn", "Zn", "Zn", "Zn", "Zn", "Zn", "O", "O", "O", "O", "O", "O", "O", "Zn", "Zn", "Zn", "Zn", "Zn", "Zn", "Zn", "O", "O", "O", "O", "O", "O", "O", "Zn", "Zn", "Zn", "Zn", "Zn", "Zn", "Zn", "O", "O", "O", "O", "O", "O", "O", "Zn", "Zn", "Zn", "Zn", "Zn", "Zn", "Zn", "O", "O", "O", "O", "O", "O", "O", "Zn", "Zn", "Zn", "Zn", "Zn", "Zn", "Zn", "Zn", "Zn", "Zn", "O", "O", "O", "O", "Zn", "O", "O", "Zn", "O", "Zn", "Zn", "O", "La", "O", "O", "O", "La", "O", "La", "La", "S", "S", "S", "S", "La", "La", "La", "La", "S", "S", "S", "S", "La", "La", "La", "La"], "cartesian_positions_angstrom": [[-4.214, 3.65, -17.703], [-3.218, -1.166, -17.688], [-7.098, 0.382, -16.132], [-6.728, -3.817, -17.454], [-3.631, 5.433, -14.63], [-3.36, 1.17, -14.972], [-6.234, 3.041, -14.143], [-5.024, -2.148, -14.036], [-1.524, 3.618, -13.674], [-1.043, -0.42, -13.6], [-3.317, -1.039, -13.0], [-6.449, -3.584, -12.812], [-7.66, 0.667, -13.26], [-3.694, 3.171, -12.86], [-3.208, 5.598, -11.15], [-5.003, -2.734, -10.871], [-1.564, 2.718, -10.787], [-4.839, 2.742, -10.761], [-3.322, 0.028, -10.815], [-7.967, 2.882, -10.77], [-5.11, -0.776, -10.183], [-5.125, 4.612, -10.14], [-1.235, 4.646, -10.168], [-6.462, 1.675, -10.186], [-3.204, 1.858, -10.033], [-1.561, -0.691, -10.141], [-6.457, -3.765, -9.888], [-4.889, 4.678, -8.2], [-4.856, -0.931, -8.196], [-1.602, 4.658, -8.207], [-1.613, -0.912, -8.193], [-3.233, 1.869, -8.097], [-6.475, 1.863, -8.185], [-6.471, -3.734, -7.991], [-3.233, 5.602, -7.601], [-3.247, -0.022, -7.511], [-6.475, 0.002, -7.517], [-4.879, 2.809, -7.521], [-8.077, 2.762, -7.477], [-4.829, -2.758, -7.471], [-1.641, 2.835, -7.456], [-4.846, -2.796, -5.516], [-6.479, 0.003, -5.554], [-3.241, -0.005, -5.544], [-4.86, 2.81, -5.55], [-0.001, -0.011, -5.518], [-1.624, 2.816, -5.501], [-3.239, 5.611, -5.606], [-6.474, -3.742, -4.903], [-1.631, 4.694, -4.901], [-4.863, -0.927, -4.893], [-6.47, 1.871, -4.896], [-1.627, -0.951, -4.905], [-3.247, 1.864, -4.902], [-4.84, 4.677, -4.904], [-6.478, -3.74, -2.929], [-1.619, 4.675, -2.929], [-4.858, -0.935, -2.929], [-6.478, 1.87, -2.929], [-1.619, -0.935, -2.929], [-3.239, 1.87, -2.929], [-4.858, 4.675, -2.929], [-4.858, -2.805, -2.296], [-6.478, 0.0, -2.296], [-3.239, 0.0, -2.296], [-4.858, 2.805, -2.296], [0.0, 0.0, -2.296], [-1.619, 2.805, -2.296], [-3.239, 5.61, -2.296], [-4.858, -2.805, -0.316], [-6.478, 0.0, -0.316], [-3.239, 0.0, -0.316], [-4.858, 2.805, -0.316], [0.0, 0.0, -0.316], [-1.619, 2.805, -0.316], [-3.239, 5.61, -0.316], [-6.478, -3.74, 0.316], [-1.619, 4.675, 0.316], [-4.858, -0.935, 0.316], [-6.478, 1.87, 0.316], [-1.619, -0.935, 0.316], [-3.239, 1.87, 0.316], [-4.858, 4.675, 0.316], [-6.478, -3.74, 2.296], [-1.619, 4.675, 2.296], [-4.858, -0.935, 2.296], [-6.478, 1.87, 2.296], [-1.619, -0.935, 2.296], [-3.239, 1.87, 2.296], [-4.858, 4.675, 2.296], [-4.858, -2.805, 2.929], [-6.478, 0.0, 2.929], [-3.239, 0.0, 2.929], [-4.858, 2.805, 2.929], [0.0, 0.0, 2.929], [-1.619, 2.805, 2.929], [-3.239, 5.61, 2.929], [-4.894, -2.825, 4.948], [-6.464, -0.022, 4.932], [-3.235, -0.035, 4.87], [-4.882, 2.82, 4.881], [0.005, 0.048, 4.929], [-1.637, 2.816, 4.924], [-3.207, 5.606, 4.928], [-6.532, -3.717, 5.639], [-1.602, 4.662, 5.604], [-4.844, -0.958, 5.547], [-6.506, 1.855, 5.498], [-1.594, -0.931, 5.485], [-3.253, 1.862, 5.576], [-4.855, 4.696, 5.483], [-4.592, 2.589, 7.556], [-3.18, 0.436, 7.569], [-4.764, -2.92, 8.145], [-1.651, -0.796, 7.479], [-6.435, 1.89, 7.499], [-1.529, 4.811, 7.609], [-4.754, 4.566, 7.493], [-3.242, 5.746, 8.099], [-4.642, -0.995, 7.57], [-3.313, 2.037, 9.028], [-6.235, 0.029, 8.172], [-6.563, -3.649, 7.694], [-1.584, 8.406, 8.188], [-1.616, 3.03, 8.463], [-3.453, 5.771, 10.051], [-3.907, 3.593, 10.724], [-5.657, 0.085, 10.067], [-1.693, 8.192, 10.103], [-1.572, 3.644, 10.438], [-3.764, -1.078, 10.707], [-4.615, -3.086, 10.132], [-0.132, 1.824, 11.114], [-1.229, 6.095, 10.999], [-2.644, 1.25, 12.664], [-5.744, -1.616, 13.024], [-6.655, 2.863, 12.979], [-3.525, 5.496, 13.164], [-4.985, 0.878, 14.323], [-4.227, -3.35, 15.129], [-1.797, 3.783, 14.86], [-0.97, -0.616, 14.813], [-3.504, -0.779, 16.037], [-0.34, 1.77, 15.974], [-4.219, 2.942, 16.02], [-0.747, 6.077, 15.812], [-6.872, 2.708, 19.816], [-3.655, 5.611, 19.786], [-6.104, -1.692, 19.764], [-2.572, 1.364, 18.135]]}, "structure_relaxed_in_r2scan": {"lattice_angstrom": [[-1.619, 8.415, 0.0], [-6.478, -5.61, 0.0], [2.449, 0.387, 36.113]], "species": ["S", "S", "S", "S", "S", "S", "S", "O", "O", "O", "La", "La", "La", "La", "S", "O", "O", "O", "O", "O", "Zn", "Zn", "Zn", "Zn", "Zn", "Zn", "Zn", "O", "O", "O", "O", "O", "O", "O", "Zn", "Zn", "Zn", "Zn", "Zn", "Zn", "Zn", "O", "O", "O", "O", "O", "O", "O", "Zn", "Zn", "Zn", "Zn", "Zn", "Zn", "Zn", "O", "O", "O", "O", "O", "O", "O", "Zn", "Zn", "Zn", "Zn", "Zn", "Zn", "Zn", "O", "O", "O", "O", "O", "O", "O", "Zn", "Zn", "Zn", "Zn", "Zn", "Zn", "Zn", "O", "O", "O", "O", "O", "O", "O", "Zn", "Zn", "Zn", "Zn", "Zn", "Zn", "Zn", "O", "O", "O", "O", "O", "O", "O", "Zn", "Zn", "Zn", "Zn", "Zn", "Zn", "Zn", "Zn", "Zn", "Zn", "O", "O", "O", "O", "Zn", "O", "O", "Zn", "O", "Zn", "Zn", "O", "La", "O", "O", "O", "La", "O", "La", "La", "S", "S", "S", "S", "La", "La", "La", "La", "S", "S", "S", "S", "La", "La", "La", "La"], "cartesian_positions_angstrom": [[-4.29, 3.604, -17.72], [-3.285, -1.184, -17.7], [-7.121, 0.409, -16.248], [-6.803, -3.81, -17.483], [-3.671, 5.429, -14.671], [-3.344, 1.181, -14.936], [-6.233, 3.047, -14.087], [-5.045, -2.155, -14.002], [-1.537, 3.668, -13.691], [-1.047, -0.479, -13.627], [-3.32, -1.039, -13.017], [-6.468, -3.555, -12.833], [-7.669, 0.631, -13.37], [-3.695, 3.184, -12.877], [-3.177, 5.598, -11.13], [-4.996, -2.735, -10.849], [-1.555, 2.708, -10.777], [-4.826, 2.748, -10.734], [-3.338, 0.018, -10.799], [-7.97, 2.881, -10.709], [-5.112, -0.785, -10.169], [-5.1, 4.626, -10.152], [-1.227, 4.633, -10.169], [-6.452, 1.708, -10.174], [-3.198, 1.856, -10.031], [-1.572, -0.699, -10.148], [-6.444, -3.756, -9.879], [-4.883, 4.679, -8.195], [-4.858, -0.931, -8.177], [-1.593, 4.659, -8.198], [-1.615, -0.91, -8.183], [-3.225, 1.869, -8.089], [-6.467, 1.856, -8.164], [-6.466, -3.733, -7.976], [-3.228, 5.606, -7.611], [-3.245, -0.02, -7.511], [-6.471, -0.001, -7.502], [-4.87, 2.812, -7.526], [-8.076, 2.76, -7.486], [-4.82, -2.761, -7.467], [-1.635, 2.837, -7.454], [-4.842, -2.8, -5.507], [-6.477, 0.001, -5.536], [-3.237, -0.007, -5.538], [-4.856, 2.81, -5.548], [0.001, -0.014, -5.518], [-1.621, 2.815, -5.495], [-3.235, 5.609, -5.608], [-6.471, -3.745, -4.905], [-1.63, 4.694, -4.901], [-4.858, -0.929, -4.893], [-6.466, 1.872, -4.898], [-1.623, -0.953, -4.907], [-3.244, 1.864, -4.903], [-4.834, 4.676, -4.905], [-6.478, -3.74, -2.929], [-1.619, 4.675, -2.929], [-4.858, -0.935, -2.929], [-6.478, 1.87, -2.929], [-1.619, -0.935, -2.929], [-3.239, 1.87, -2.929], [-4.858, 4.675, -2.929], [-4.858, -2.805, -2.296], [-6.478, 0.0, -2.296], [-3.239, 0.0, -2.296], [-4.858, 2.805, -2.296], [0.0, 0.0, -2.296], [-1.619, 2.805, -2.296], [-3.239, 5.61, -2.296], [-4.858, -2.805, -0.316], [-6.478, 0.0, -0.316], [-3.239, 0.0, -0.316], [-4.858, 2.805, -0.316], [0.0, 0.0, -0.316], [-1.619, 2.805, -0.316], [-3.239, 5.61, -0.316], [-6.478, -3.74, 0.316], [-1.619, 4.675, 0.316], [-4.858, -0.935, 0.316], [-6.478, 1.87, 0.316], [-1.619, -0.935, 0.316], [-3.239, 1.87, 0.316], [-4.858, 4.675, 0.316], [-6.478, -3.74, 2.296], [-1.619, 4.675, 2.296], [-4.858, -0.935, 2.296], [-6.478, 1.87, 2.296], [-1.619, -0.935, 2.296], [-3.239, 1.87, 2.296], [-4.858, 4.675, 2.296], [-4.858, -2.805, 2.929], [-6.478, 0.0, 2.929], [-3.239, 0.0, 2.929], [-4.858, 2.805, 2.929], [0.0, 0.0, 2.929], [-1.619, 2.805, 2.929], [-3.239, 5.61, 2.929], [-4.896, -2.831, 4.943], [-6.464, -0.02, 4.925], [-3.235, -0.037, 4.857], [-4.882, 2.82, 4.867], [0.008, 0.048, 4.925], [-1.633, 2.815, 4.916], [-3.21, 5.608, 4.922], [-6.533, -3.716, 5.661], [-1.601, 4.665, 5.609], [-4.838, -0.959, 5.549], [-6.496, 1.86, 5.512], [-1.597, -0.925, 5.492], [-3.246, 1.865, 5.57], [-4.854, 4.688, 5.496], [-4.573, 2.57, 7.572], [-3.19, 0.442, 7.593], [-4.762, -2.929, 8.16], [-1.661, -0.799, 7.48], [-6.442, 1.892, 7.508], [-1.531, 4.809, 7.605], [-4.758, 4.551, 7.499], [-3.252, 5.742, 8.097], [-4.644, -1.012, 7.558], [-3.318, 2.014, 9.081], [-6.23, 0.012, 8.166], [-6.568, -3.646, 7.712], [-1.598, 8.402, 8.199], [-1.646, 3.033, 8.479], [-3.459, 5.775, 10.04], [-3.964, 3.612, 10.722], [-5.663, 0.048, 10.056], [-1.733, 8.193, 10.112], [-1.582, 3.648, 10.437], [-3.748, -1.091, 10.729], [-4.589, -3.114, 10.141], [-0.14, 1.832, 11.099], [-1.228, 6.077, 10.993], [-2.641, 1.263, 12.713], [-5.744, -1.605, 13.037], [-6.625, 2.874, 12.971], [-3.547, 5.501, 13.134], [-5.019, 0.886, 14.395], [-4.223, -3.342, 15.125], [-1.798, 3.74, 14.749], [-0.989, -0.574, 14.697], [-3.457, -0.776, 16.055], [-0.338, 1.766, 16.005], [-4.179, 2.97, 16.048], [-0.856, 6.057, 15.768], [-6.826, 2.732, 20.012], [-3.58, 5.595, 19.981], [-6.055, -1.645, 19.954], [-2.53, 1.354, 18.135]]}}], "notes_on_the_results": {"notes": ["in cell 1 the two interfaces together hold much more O than the semiconductor's formula gives, as the search could add and remove atoms; a real contact with less O to draw on could have another barrier", "in its cell the two crystals have mixed, so the interface isn't abrupt: the barrier there is that of the mixed layer found, and not of the contact's own crystal and face, and the interface energy includes the heat of that reaction, as far as this thin cell and short search let it go", "the search could add or remove atoms at the chemical potentials given, as if from a reservoir, and the interface energy includes what that gained; had the two crystals been their only source, with pure elements left over, the same cells would give −0.33 J/m², or less if those elements reacted in turn"]}, "run_times": ["structure search with the learned potential PET-MAD (150 atoms): 576 s on 16 vCPUs (Intel Xeon).", "r²SCAN relaxation in our DFT code (150 atoms): 262 s on 16 vCPUs (Intel Xeon).", "r²SCAN single point in our DFT code (150 atoms): 545 s on 16 vCPUs (AMD EPYC)."]}